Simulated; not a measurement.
{"material": "YC2", "structure_type": "space group I4/mmm", "space_group": "I4/mmm (139)", "method": "Plane-wave PAW DFT, on a perfect, fully ordered crystal. r²SCAN, PBEsol and RPBE each relaxed it at 0 K within its space group, and searched its primitive cell for a lower electronic or magnetic state. Each keeps its own lattice. The main method is r²SCAN, whose lattice and moments any further method takes, with no such search. Spin–orbit coupling is left out unless it's named. The linearised Boltzmann equation was solved with harmonic phonons and their couplings from density-functional perturbation theory. It leaves out thermal expansion, anharmonicity, defects, and scattering by other electrons or by spins. A mean resistivity is that of the mean conductivity. A mean free path is the Fermi surface's ρλ over the resistivity, unless it's weighted by the current.", "lab_check": "This method missed its lab check. At room temperature the main method differed from the measured phonon-limited resistivities of 10 compounds by a factor of 1.6 on average (7 too low). Studies of one compound can differ by 70%. It differed from 16 less certain values, most of which include defects' resistance, by a factor of 1.9 on average (15 too low).", "conventional_cell_by_method": {"r²SCAN": {"a_A": 3.6763, "c_A": 6.1843}, "PBEsol": {"a_A": 3.6241, "c_A": 6.1499}, "RPBE": {"a_A": 3.7168, "c_A": 6.2232}}, "primitive_cell_in_r²SCAN": {"vectors_A": [[-1.8381, 1.8381, 3.0921], [1.8381, -1.8381, 3.0921], [1.8381, 1.8381, -3.0921]], "fractional_sites": [["Y", 0.0, 0.0, 0.0], ["C", 0.3955, 0.3955, 0.0], ["C", 0.6045, 0.6045, 0.0]]}, "by_method": {"r²SCAN": {"resistivity_uohm_cm": {"295 K": {"along a": 18.1, "along c": 9.74, "mean": 14.1}, "373 K": {"along a": 23.9, "along c": 12.9, "mean": 18.6}, "673 K": {"along a": 45.7, "along c": 24.8, "mean": 35.7}}, "at_295_K": {"mean_free_path_nm": {"along a": 6.94, "along c": 8.34}, "current_weighted_mean_free_path_nm": {"along a": 7.56, "along c": 8.35}}, "on_the_0_K_Fermi_surface": {"electron_phonon_coupling": 0.57, "transport_coupling": {"along a": 0.735, "along c": 0.621}, "log_mean_phonon_meV": 24.7, "squared_plasma_energy_eV2": {"along a": 41.0, "along c": 63.9}}}, "PBEsol": {"resistivity_uohm_cm": {"295 K": {"along a": 15.3, "along c": 9.06, "mean": 12.5}, "373 K": {"along a": 20.4, "along c": 12.0, "mean": 16.6}, "673 K": {"along a": 39.2, "along c": 23.4, "mean": 32.0}}, "at_295_K": {"mean_free_path_nm": {"along a": 7.61, "along c": 8.93}, "current_weighted_mean_free_path_nm": {"along a": 8.28, "along c": 8.9}}, "on_the_0_K_Fermi_surface": {"electron_phonon_coupling": 0.534, "transport_coupling": {"along a": 0.662, "along c": 0.571}, "log_mean_phonon_meV": 25.5, "squared_plasma_energy_eV2": {"along a": 43.5, "along c": 62.8}}}, "RPBE": {"resistivity_uohm_cm": {"295 K": {"along a": 21.7, "along c": 11.6, "mean": 16.8}, "373 K": {"along a": 28.5, "along c": 15.3, "mean": 22.1}, "673 K": {"along a": 54.0, "along c": 29.1, "mean": 42.0}}, "at_295_K": {"mean_free_path_nm": {"along a": 5.84, "along c": 7.1}, "current_weighted_mean_free_path_nm": {"along a": 6.35, "along c": 7.07}}, "on_the_0_K_Fermi_surface": {"electron_phonon_coupling": 0.616, "transport_coupling": {"along a": 0.801, "along c": 0.67}, "log_mean_phonon_meV": 21.9, "squared_plasma_energy_eV2": {"along a": 38.1, "along c": 59.3}}}, "r²SCAN with spin–orbit coupling": {"resistivity_uohm_cm": {"295 K": {"along a": 18.1, "along c": 9.77, "mean": 14.1}, "373 K": {"along a": 24.0, "along c": 12.9, "mean": 18.7}, "673 K": {"along a": 45.8, "along c": 24.9, "mean": 35.8}}, "at_295_K": {"mean_free_path_nm": {"along a": 6.94, "along c": 8.33}, "current_weighted_mean_free_path_nm": {"along a": 7.56, "along c": 8.34}}, "on_the_0_K_Fermi_surface": {"electron_phonon_coupling": 0.571, "transport_coupling": {"along a": 0.735, "along c": 0.622}, "log_mean_phonon_meV": 24.7, "squared_plasma_energy_eV2": {"along a": 41.0, "along c": 63.7}}}}, "mean_resistivity_at_295_K": {"range_across_methods_as_percent_of_their_mean": 31.0, "over_copper's_in_the_same_functional": {"r²SCAN": 8.48, "PBEsol": 7.68, "RPBE": 9.03, "r²SCAN with spin–orbit coupling": 8.5}}, "convergence_in_r²SCAN_at_295_K": {"meshes": {"electrons": [25, 25, 25], "phonons": [5, 5, 5], "scattering": [20, 20, 20]}, "compared_with": {"electrons": [35, 35, 35], "phonons": [7, 7, 7], "scattering": [28, 28, 28]}, "largest_change_of_the_resistivity_along_an_axis_percent": 0.0}, "run_times": ["r²SCAN relaxation of the crystal, with a search for lower electronic states, in the DFT code (3 atoms): 170 s on 32 vCPUs (AMD EPYC 9755).", "PBEsol relaxation of the crystal, with a search for lower electronic states, in the DFT code (3 atoms): 194 s on 32 vCPUs (Intel Xeon).", "RPBE relaxation of the crystal, with a search for lower electronic states, in the DFT code (3 atoms): 100 s on 32 vCPUs (AMD EPYC 9755).", "r²SCAN phonons and phonon-limited resistivity, in the DFT code, 3 runs (3 atoms): 1,244 to 8,407 s each on 32 vCPUs (AMD EPYC 9755, Intel Xeon).", "PBEsol phonons and phonon-limited resistivity, in the DFT code, 2 runs (3 atoms): 60 to 69 s each on one H100.", "RPBE phonons and phonon-limited resistivity, in the DFT code, 2 runs (3 atoms): 438 to 512 s each on 32 vCPUs (AMD EPYC 9755).", "r²SCAN with spin–orbit coupling phonons and phonon-limited resistivity, in the DFT code, 2 runs (3 atoms): 222 to 242 s each on one H100."]}